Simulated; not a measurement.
{"formula": "YbSnBr4", "space_group": "P2/m", "property": "one free layer's structure and bands, and the energy to peel it off the crystal", "method": {"name": "r²SCAN+rVV10, with HSE06 for the gap that is marked so", "program": "dft", "known_error": "In our tests its exfoliation energies lay within the wide scatter of measurements for three crystals and 35% under the one measurement for a fourth, the gaps of 11 monolayers were on average a fifth narrower than tunnelling spectra give on a substrate (which itself narrows them), and the ionisation energies of three dichalcogenides were within 0.15 eV of the usual values on a substrate, so that with the narrow gaps their affinities came out 0.4 to 0.6 eV too large, while wide-gap BN's ionisation energy was 1.5 eV too small. Those tests were all without HSE06."}, "notes": ["The layer's other figures leave out spin–orbit coupling.", "The shortest contact between the crystal's layers is Br–Br.", "The layer was relaxed with about 14 Å of vacuum between its images, keeping its symmetry, and wasn't tested for distortions or unstable vibrations. Its cell is converged to about 0.3% by its stress, with any steps made between relaxations in fixed cells.", "The space group and the ground state are the bulk crystal's, as are the sizes of the errors in the later notes, though their warnings about the method hold for the layer too.", "The remaining notes are on the crystal's structure and ground state.", "r²SCAN binds trivalent Yb too weakly, by about 0.6 eV for each Yb atom beyond its usual error, and divalent YbCl₂ by 0.4, in our tests against measurement.", "r²SCAN puts ytterbium's filled 4f states too high, so the real gap may be much wider than r²SCAN's.", "The ground state's two gaps alone don't show whether spin–orbit coupling has inverted the bands.", "With spin–orbit coupling a gap in r²SCAN+rVV10 is usually too narrow, unless the bands are inverted, so it needn't be nearer the real one than the gap without."], "caution": "Some of these results are doubtful; see the notes after them.", "values": {"exfoliation_energy_meV_per_Å2": 11.2, "exfoliation_energy_meV_per_atom": 59, "layer_band_gap_eV": 0.36, "layer_gap_is_direct": true, "layer_valence_top_at": "Γ", "layer_conduction_bottom_at": "Γ", "layer_band_gap_hse06_eV": 2.2, "layer_band_gap_with_spin_orbit_eV": 0.1, "layer_ionisation_energy_eV": 3.77, "layer_electron_affinity_eV": 3.4, "layer_magnetic_order": "none", "layer_thickness_between_outermost_nuclei_Å": 3.3, "layer_strain_when_freed_percent": {"least": -0.2, "greatest": -0.1}, "layer_spacing_in_the_crystal_Å": 6.27, "shortest_contact_between_layers_Å": 3.83}, "structure": {"free_layer": {"layer_group_in_its_standard_setting": "p2/m11", "cell": {"a": 4.212, "b": 7.395, "gamma": 90.0}, "columns": ["element", "x", "y", "height_Å"], "atoms": [["Yb", 0.0, 0.0, 0.0], ["Sn", 0.5, 0.5, 0.0], ["Br", 0.0, 0.3191, -1.649], ["Br", 0.5, 0.8428, -1.602], ["Br", 0.5, 0.1572, 1.602], ["Br", 0.0, 0.6809, 1.649]], "relaxed_in": "r²SCAN+rVV10"}, "bulk_crystal": {"cell": {"a": 6.269, "b": 4.216, "c": 7.411, "beta": 90.63}, "sites": [["Yb", "1a", 0, 0, 0], ["Sn", "1f", 0, 0.5, 0.5], ["Br", "2m", 0.262, 0, 0.3213], ["Br", "2n", 0.2535, 0.5, 0.8446]], "relaxed_in": "r²SCAN+rVV10", "starting_structure": "a calculated one from the Open Quantum Materials Database"}}, "ground_state": {"method": "r²SCAN+rVV10", "program": "dft", "energy_above_hull_meV_per_atom": 52, "magnetic_order": "none"}, "notes_on_the_results": {"notes": ["Where the edges lie is less sure than the gap, since other valleys may come close.", "In HSE06, by the DFT code, at the same positions and without spin–orbit coupling, the layer's gap is 2.20 eV, direct or nearly so. The crystal's gap in HSE06 is 2.20 eV.", "In the DFT code's r²SCAN+rVV10, the layer's gap is 0.10 eV with spin–orbit coupling and 0.36 eV without. The gaps alone don't show whether it has inverted the bands."]}, "run_times": {"this_property": ["r²SCAN+rVV10 single point, 10 runs (6 atoms): from 15 s (24 k-points, cell with vacuum) to 36 s (40 k-points, cell with vacuum) on 4 vCPUs (Intel Xeon), summing to 3.9 min.", "r²SCAN+rVV10 single point (6 atoms, 240 k-points): 14 s on 16 vCPUs (Intel Xeon).", "r²SCAN+rVV10 relaxation in a fixed cell, 4 runs (6 atoms, 40 k-points, cell with vacuum): from 9 s (3 steps) to 20 s (4 steps) on 16 vCPUs (Intel Xeon), summing to 54 s.", "r²SCAN+rVV10 single point with band energies, 2 runs (6 atoms, 40 k-points, bands at 101 k-points, cell with vacuum): 9 to 14 s each on 16 vCPUs.", "r²SCAN+rVV10 single point with band energies, 2 runs (6 atoms, 40 k-points, bands at 12 k-points, cell with vacuum): 32 to 51 s each on 4 vCPUs (Intel Xeon).", "HSE06 single point with band energies (6 atoms, 30 k-points, bands at 5 k-points): 3.8 min on 32 vCPUs (Intel Xeon).", "HSE06 single point with band energies (6 atoms, 105 k-points, bands at 7 k-points): 3.1 min on 16 vCPUs (Intel Xeon).", "r²SCAN+rVV10+SOC single point with band energies, 2 runs (6 atoms, 24 k-points, cell with vacuum): 13 s (with a search for the band edges over many further k-points) and 17 s (bands at 10 k-points) on 16 vCPUs (Intel Xeon).", "Together these used 3.8 vCPU-hours."]}}